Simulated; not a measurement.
{"formula": "NdFeO3", "space_group": "Pnma", "property": "the gap and the moments in a hybrid functional", "method": {"name": "a hybrid functional, starting from the crystal as relaxed in r²SCAN+U (U = 2.5 eV on Fe)", "program": "dft", "settings": {"hybrid": "r2SCAN0"}, "run_in": "r²SCAN0", "as_run": ["The DFT code calculated the crystal as relaxed in r²SCAN+U, with no atom moved and in its magnetic order, in r²SCAN0, which has 25% exact exchange at every range, with the rest of exchange and correlation from r²SCAN."], "in_general": "Bands and any moments are made self-consistent in the hybrid from the ground state's magnetic order, with atoms held and without spin–orbit coupling. The less a crystal screens, the more exact exchange it needs. In our tests against 125 nonmagnetic solids' measured gaps, HSE06 was mostly nearer where PBE0 gave under 5 eV, which averaged 0.5 too wide. PBE0 was nearer above. Beyond 6.5 eV both fell short. The DFT code gives the levels and the moments, and our own scripts find the band edges among them.", "caveats": ["The 4f electrons of Nd are held in the core, so these bands lack their levels, some of which may really lie inside a gap.", "Our PAW files hold the 4f electrons of Nd in the core, as those of a trivalent ion, so its 4f moments and levels are left out unless a method treats that shell by name."]}, "notes": ["The DFT code calculated the crystal as relaxed in r²SCAN+U, with no atom moved and in its magnetic order, in r²SCAN0, which has 25% exact exchange at every range, with the rest of exchange and correlation from r²SCAN.", "The 4f electrons of Nd are held in the core, so these bands lack their levels, some of which may really lie inside a gap."], "values": {"band_gap_by_r²SCAN0_in_eV": 5.1}, "structure": {"cell": {"a": 5.62, "b": 7.786, "c": 5.458}, "sites": [["Nd", "4c", 0.0526, 0.25, 0.4872], ["Fe", "4a", 0, 0, 0], ["O", "4c", 0.4758, 0.25, 0.5879], ["O", "8d", 0.2065, 0.5468, 0.7064]], "relaxed_in": "r²SCAN+U (U = 2.5 eV on Fe)", "starting_structure": "a measured one from the Crystallography Open Database"}, "notes_on_the_results": {"notes": ["Band gap (r²SCAN0): 5.10 eV, direct, at the zone-boundary point k = (0, 0.5, 0.5). r²SCAN+U's own gap is 2.69 eV, and direct. Here k is in the reciprocal axes of the conventional cell.", "Moments in r²SCAN0: Fe 4.07 (3.93 before) μB, with a net moment of 0.00 μB per formula unit."]}, "run_times": {"this_calculation": ["r²SCAN0 single point with band energies (20 atoms, 36 k-points, bands at 7 k-points, spin-polarised): 7.7 min on 16 vCPUs (Intel Xeon)."]}}